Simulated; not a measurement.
{"formula": "Hf4AuC2Bi", "space_group": "P-6m2", "property": "orbital make-up of the electronic states", "method": {"name": "r²SCAN, with Löwdin's projections of the states", "program": "our DFT code", "known_error": "In our tests on 61 crystals, our DFT code and VASP agreed within 0.05 eV on a centre and 1 point on a share nine times in ten, but another choice of orbitals often changes a share by 10 to 60% of itself, and typically moves a centre by 0.1 eV, or by 0.3 for an early metal's d and 0.7 for a metal's p."}, "notes": ["Our DFT code projects the states on free atoms' orbitals, made orthogonal by Löwdin's method, and our own script averages over energy, so counts and shares are approximate.", "A shell's centre is the mean energy of the middle 80% of its filled states, over all its element's atoms, and its marks are the means around their 10% and 90% points. Its count includes its share of the bonds, so a formally empty shell has one too.", "Energies are from the Fermi level, and states are counted down to −12 eV, or −17 for Hf 5d, C 2p, Bi 6s and Bi 6p. A shell may have gaps between its marks, so its centre is a mean and needn't be a level. Weight in a distant band can pull a mark far out, and the centre too.", "Densities of states are of both spins, and are converged to about 5%, except beside narrow peaks and in dips. Those at the Fermi level are averaged over about 0.1 eV, so beside a steep edge they take in its tail.", "The rest of the states lies in shells that aren't named, such as most elements' outer s, or in no orbital, as between the atoms. Most metals' empty p shells aren't projected on, so their neighbours' counts and shares take in part of that weight.", "These states are calculated without spin–orbit coupling, which would split Au 5d, Bi 6p and Hf 5d."], "structure": {"cell": {"a": 3.355, "c": 14.127}, "sites": [["Hf", "2g", 0, 0, 0.3296], ["Hf", "2h", "1/3", "2/3", 0.1557], ["Au", "1a", 0, 0, 0], ["C", "2i", "2/3", "1/3", 0.2449], ["Bi", "1d", "1/3", "2/3", 0.5]], "relaxed_in": "r²SCAN", "starting_structure": "a calculated one from the Open Quantum Materials Database"}, "values": {"filled_shells": {"Hf 5d": {"electrons_per_atom": 3.0, "centre_eV": -3.17, "lower_mark_eV": null, "upper_mark_eV": -0.5}, "Au 5d": {"electrons_per_atom": 9.5, "centre_eV": -4.87, "lower_mark_eV": -5.7, "upper_mark_eV": -3.5}, "C 2p": {"electrons_per_atom": 3.3, "centre_eV": -3.8, "lower_mark_eV": -5.6, "upper_mark_eV": -2.8}, "Bi 6s": {"electrons_per_atom": 1.7, "centre_eV": -12.04, "lower_mark_eV": -14.0, "upper_mark_eV": -7.3}, "Bi 6p": {"electrons_per_atom": 3.4, "centre_eV": -4.06, "lower_mark_eV": null, "upper_mark_eV": -1.4}}, "states_at_the_fermi_level_per_eV_per_atom": 0.56, "mean_states_per_eV_per_atom_in_ranges_from_the_fermi_level": {"−1.5 to 0 eV": 0.41, "−0.3 to 0 eV": 0.51, "0 to 0.3 eV": 0.52, "0 to 1.5 eV": 0.48}, "shares_at_the_fermi_level_percent": {"Hf 5d": 68, "C 2p": 6, "Bi 6p": 6, "Au 5d": 3, "the rest": 17}, "states_at_the_fermi_level_per_eV_per_atom_of_its_element": {"Hf 5d": 0.75, "Au 5d": 0.12, "C 2p": 0.14, "Bi 6s": 0.015, "Bi 6p": 0.26}}, "ground_state": {"method": "r²SCAN", "program": "our DFT code", "energy_above_hull_meV_per_atom": 72, "magnetic_order": "none"}, "notes_on_the_results": {"notes": ["Part of Hf 5d lies far down, among the s bands, which pull its lower mark down to −8.6 eV, so that isn't given as a value.", "Part of Bi 6p lies far down, among the s bands, which pull its lower mark down to −7.4 eV, so that isn't given as a value.", "Within 1.5 eV of the Fermi level the density of states, per eV and atom and averaged over about 0.1 eV, is highest (0.70) at +1.45 eV. Within 1.5 eV of the Fermi level it is lowest (0.28) at −1.45 eV."]}, "run_times": {"this_property": ["Our DFT code, r²SCAN single point with density of states (8 atoms, 432 k-points, 2,645-point k-mesh for the density of states): 2.6 min on 4 vCPUs (Intel Xeon)."]}}